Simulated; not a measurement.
{"formula": "Gd3NbO7", "space_group": "C222_1", "property": "surface energy and band edges", "of": {"face": "(0 1 1)", "termination": "O, with O at 0.08 Å and O at 0.24 Å beneath it as cut"}, "method": {"name": "r²SCAN on a slab, with HSE06 for the band edges that are marked so", "program": "dft", "known_error": "Magnets with a gap are untested, and on ten faces of other crystals ionisation energies were on average 0.8 eV too low in r²SCAN and 0.4 eV off in HSE06, and up to 1.7 and 1.1 too low."}, "notes": ["The slab was started in the crystal's magnetic order, and no other was tried at the face.", "The band edges are the crystal's own, and leave out the face's states in the gap.", "The moments are sizes, for each element's outermost atoms, however deep those lie. Each is within a sphere whose radius is about 0.4 of its atom's shortest bond, so a change in that bond at the face changes the value by that alone.", "The cut breaks 12.1 Gd–O (2.31 to 2.45 Å) and 2.0 Nb–O (2.00 Å) bonds per nm², for the two new faces together.", "The slab's atoms weren't shaken in DFT, so any distortion that orders the orbitals at the face may have been missed. In our tests with a U on six faces whose ions have a choice of orbitals, shaking lowered two surface energies, by 12 and 23%.", "The slab is bare and stoichiometric. A learned potential (PET-OMat, with Tb for Gd) chose its cut and starting positions, from which r²SCAN relaxed it, with its middle held. A reconstruction may have been missed.", "The remaining notes are on the crystal's structure and ground state.", "In a wide-gap oxide of Ti, V, Nb, Ta, Mo or W, the gap in r²SCAN is typically 0 to 15% below the measured edge of absorption, by our tests.", "r²SCAN can choose the wrong magnetic order, or give one to a crystal that really has none."], "caution": "Some of these results are doubtful; see the notes after them.", "values": {"surface_energy_J_per_m2": 0.88, "ionisation_energy_eV": 6.28, "electron_affinity_eV": 3.04, "ionisation_energy_hse06_eV": 7.04, "electron_affinity_hse06_eV": 2.69, "gap_at_face_eV": 3.12, "filled_surface_states_above_valence_top_eV": 0.12, "tensile_surface_stress_averaged_over_directions_N_per_m": 2.6, "outer_atoms_move_out_from_slab_middle_A": {"O": 0.01}, "moment_within_spheres_of_topmost_atoms_μB": {"Gd": 6.84}, "their_moment_within_spheres_in_the_crystal_μB": {"Gd": 6.83}}, "structure": {"cell": {"a": 7.6, "b": 10.618, "c": 7.522}, "sites": [["Gd", "4a", 0.0347, 0, 0], ["Gd", "8c", 0.2325, 0.2685, 0.7593], ["Nb", "4a", 0.5023, 0, 0], ["O", "4b", 0, 0.1288, 0.25], ["O", "4b", 0, 0.5654, 0.25], ["O", "4b", 0, 0.8612, 0.25], ["O", "8c", 0.1763, 0.373, 0.0439], ["O", "8c", 0.2041, 0.3778, 0.4772]], "relaxed_in": "r²SCAN", "starting_structure": "a calculated one from the Materials Project", "slab": {"atoms": 132, "thickness_A": 18.4, "surface_cell": {"a": 7.6, "b": 13.01, "gamma": 90.0}}}, "ground_state": {"method": "r²SCAN", "program": "dft", "energy_above_hull_meV_per_atom": 0, "magnetic_order": "antiferromagnetic", "kind_of_order_is_decided_in_this_method": false}, "notes_on_the_results": {"notes": ["Relaxing moves O atoms by up to 1.3 Å, so the values are of a face that has rearranged, and may no longer end as it was cut.", "The remaining notes are on the crystal's structure and ground state.", "The magnetic order is undecided, since the lowest states are too close to rank with confidence.", "The gap depends on the order: in r²SCAN and on the same k-points, another state, with a net moment of 7.0 μB per formula unit, has a gap that is 0.16 eV narrower."]}, "run_times": {"this_property": ["The learned potential PET-OMat, first guess at the structure, which DFT may not use (22 atoms): 13 s on 4 vCPUs (AMD EPYC).", "The learned potential PET-OMat, screening and relaxations of candidate slabs, 4 runs: from 2.8 min (at most 200 atoms, 1 face) to 11 min (at most 96 atoms, 13 faces) on 16 vCPUs (AMD EPYC), summing to 22 min.", "r²SCAN relaxation in a fixed cell, 6 runs (spin-polarised, cell with vacuum): from 61 s (44 atoms, 9 k-points, 6 steps) to 9.8 min (132 atoms, 6 k-points, 8 steps) on 16 vCPUs (AMD EPYC), summing to 24 min.", "r²SCAN single point, 13 runs (spin-polarised): from 18 s (22 atoms, 4×4×4 k-mesh) to 4.4 min (132 atoms, 6 k-points, cell with vacuum) on 16 vCPUs, summing to 18 min.", "r²SCAN single point with band energies, 3 runs (spin-polarised, cell with vacuum): from 3.3 min (66 atoms, 12 k-points, bands at 20 k-points) to 10 min (132 atoms, 6 k-points, bands at 14 k-points) on 16 vCPUs (AMD EPYC), summing to 17 min.", "r²SCAN single point with band energies, 2 runs (22 atoms, bands at 1 k-point, spin-polarised): 43 s (3×3×3 k-mesh) and 45 s (36 k-points) on 4 vCPUs (AMD EPYC).", "HSE06 single point with band energies (22 atoms, 3×3×3 k-mesh, bands at 3 k-points, spin-polarised): 1.8 min on 16 vCPUs (AMD EPYC).", "HSE06 single point (88 atoms, 2 k-points, spin-polarised, cell with vacuum): 57 min on 32 vCPUs (AMD EPYC).", "HSE06 single point (44 atoms, 4 k-points, spin-polarised, cell with vacuum): 42 min on 16 vCPUs (AMD EPYC).", "Together these used 64 vCPU-hours.", "These runs were for 3 cuts of its faces together."]}}